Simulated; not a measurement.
{"formula": "LaCr4Al8", "space_group": "I4/mmm", "property": "Bader charges", "method": {"name": "r²SCAN, with Bader's analysis of the density", "program": "our DFT code", "known_error": "In our tests on over 100 crystals, our DFT code's and VASP's mean charges of an element differed by 0.01 e in the median, and by about 0.3 e at most, in perchlorates, where our DFT code's match a calculation with all the electrons."}, "notes": ["Sites are numbered by element in the order of the structure's list, and are given only where an element's atoms differ by 0.05 e or more.", "A Bader charge is not an oxidation state: in a salt it's usually smaller, and in an alloy it also counts how the atoms share the space.", "Our own script averages the atoms' charges, and gives any maximum of the density on a bond between two like atoms of a non-metal or metalloid to those atoms.", "Electrons between the atoms, as in an electride, count as an atom's unless the density has a maximum there.", "The remaining notes are on the crystal's structure and ground state.", "r²SCAN puts the magnetic metals Cr, Fe and Co too low in energy beside many of their compounds, so one that has been made can seem unstable, most of all where that element is among its competing phases.", "r²SCAN can give a metal moments that are too large, or that the real one lacks, and can choose the wrong order."], "values": {"mean_charges_e": {"La": 1.31, "Cr": -0.35, "Al": 0.01}, "charges_of_unlike_sites_e": {"Al1": 0.08, "Al2": -0.05}, "mean_basin_volumes_Å3": {"La": 21.8, "Cr": 16.5, "Al": 16.4}}, "structure": {"cell": {"a": 9.152, "c": 5.23}, "sites": [["La", "2a", 0, 0, 0], ["Cr", "8f", 0.25, 0.25, 0.25], ["Al", "8i", 0.3519, 0, 0], ["Al", "8j", 0.2709, 0.5, 0]], "relaxed_in": "r²SCAN", "starting_structure": "a calculated one from the Materials Project"}, "ground_state": {"method": "r²SCAN", "program": "our DFT code", "energy_above_hull_meV_per_atom": 9, "magnetic_order": "antiferromagnetic"}, "run_times": {"this_property": ["Our DFT code, r²SCAN single point with Bader charges (26 atoms, 192 k-points, spin-polarised): 50 s on 16 vCPUs (AMD EPYC)."]}}